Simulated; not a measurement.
{"formula": "Mg5Au3Zn", "space_group": "P6_3/mcm", "property": "Mössbauer parameters", "of": {"nucleus": "197Au"}, "method": {"name": "r²SCAN", "program": "dft", "known_error": "Those of linear gold(I) were 11 to 38% too small, and those of square-planar gold(III) up to 1.9 mm/s off, most of all where the measured one is near zero."}, "notes": ["Spin–orbit coupling is left out, which can move the gradients at and beside Au. In our tests it moved some heavy elements' by next to nothing, and Bi's in Bi₂Se₃ by over half.", "Where the asymmetry is near 1, the signs and Vzz's axis say little.", "The line was fitted to shifts from −1.47 to +2.45 mm/s, so one outside that range may be further off."], "structure": {"cell": {"a": 8.073, "c": 5.745}, "sites": [["Mg", "4d", "1/3", "2/3", 0], ["Mg", "6g", 0.3082, 0, 0.25], ["Au", "6g", 0.6432, 0, 0.25], ["Zn", "2b", 0, 0, 0]], "relaxed_in": "r²SCAN", "starting_structure": "a calculated one from the Alexandria database"}, "values": {"sites": {"Au": {"isomer_shift_mm_per_s": null, "quadrupole_splitting_mm_per_s": -1.09, "Vzz_1e21_V_per_m2": -9.05, "asymmetry": 0.94, "Vzz_axis": "at right angles to c"}}}, "ground_state": {"method": "r²SCAN", "program": "dft", "energy_above_hull_meV_per_atom": 36, "magnetic_order": "none"}, "notes_on_the_results": {"notes": ["The parameters are for atoms at rest. Velocities are for the γ ray of 77.3 keV. The splitting has the sign of eQVzz, for the ground level's tabulated quadrupole moment Q of +547 mb (Stone, IAEA, INDC(NDS)-0833, 2021).", "At Au the isomer shift comes out as +5.71 mm/s.", "At Au, a coarser mesh of k-points changes the quadrupole splitting by 0.14 mm/s.", "By Löwdin's projections in the DFT code, Au's d orbitals hold 9.83 electrons, and dxy + dx²−y² − (dxz + dyz)/2 − dz² is +0.01, with z along the axis of Vzz. These counts move charge from anions to cations, so they compare only between sites with like neighbours, and to about 0.03 electron. A positive imbalance makes Vzz more positive, but uneven p orbitals, which aren't counted, often outweigh it.", "The isomer shift is against a source in Pt, from the density at the nucleus by a straight line that is fitted to the measured shifts of 12 sites. It misses those by nearly a fifth of their range, so the shift isn't given as a value."]}, "run_times": {"this_property": ["r²SCAN single point with electric field gradients (18 atoms, 704 k-points): 39 s on 4 vCPUs (Intel Xeon).", "r²SCAN single point with electric field gradients on a coarser k-mesh as a check (18 atoms, 324 k-points): 52 s on 4 vCPUs (Intel Xeon).", "r²SCAN single point (18 atoms, 324 k-points): 37 s on 4 vCPUs (AMD EPYC).", "Together these used 8.5 vCPU-minutes."]}}